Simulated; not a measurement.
{"material": "amorphous Zn₅₀In₃₉Sn₁₁ oxide", "nominal_atomic_percent": {"In": 16.92, "O": 56.62, "Sn": 4.77, "Zn": 21.69}, "how_its_cells_were_made": "The learned potential PET-MAD-S 1.6 cooled 6 melts of about 98 atoms (starting temperature 2800 to 3500 K) at 61 to 77 K/ps, with its pressure corrected to DFT's, to 45% of their starting temperature, and then to 300 K in a few ps. VASP, in r²SCAN+rVV10 without spin, then relaxed each glass's atoms and volume at 0 K. Springs kept the hot anions from pairing. So fast a quench leaves more disorder than a real glass has, and the composition may really crystallise or unmix.", "cells": 6, "density": {"method": "The volume that VASP's r²SCAN+rVV10 gave after the learned potential's quench.", "known_error": "It was 4% from the measured density (root mean square) in 45 oxide glasses and dense films.", "g_per_cm3": 6.26}, "thermal_conductivity": {"method": "Calculated by the harmonic theory of Allen and Feldman, in r²SCAN+rVV10 without spin, by our plane-wave PAW DFT code. That relaxed each cell's atoms again at its volume, to 0.003 eV/Å, and found its force constants by perturbation theory, at 500 eV and Γ. They were interpolated to 4×4×4 wavevectors, with the long-ranged forces of the Born charges. Those forces are left out in cell 5, where the filled and empty levels at that k-point, which may be a defect's, lie within 0.5 eV, and the levels there are smeared by 0.05 eV. A mode's diffusivity sums its couplings to the others by the heat flux, and we gave that sum's delta function a Gaussian's standard deviation of 0.92 to 1 meV, which is four spacings of the lower half of the modes. The modes have Bose–Einstein statistics, and the structure is frozen at every temperature. Anharmonicity, the long free paths of sound waves, any electrons' heat and a film's interfaces are left out.", "known_error": "It usually reads low, and it failed its check on films. For about 55 bulk oxide glasses at room temperature, it gave a median 0.8 of the measured value, and 0.65 to 1.1 for eight in ten. About a quarter of those were measured as diffusivities, which we multiplied by our own heat capacities. For 19 oxide and nitride films the median was 0.8 too, but that range was 0.5 to 1.6, and it predicted the changes between one laboratory's films no better than assuming none. In–Zn and In–Ga–Zn oxides read 0.45 to 0.75, and no oxide of Hf or Zr could be checked. Other temperatures are nearly unchecked, and the cold values can be much lower still, as Si₃N₄'s was at 100 K.", "numerical_tests": "In tests on three to fourteen oxide cells each, other k-points, a higher cutoff or HSE06 moved the value at 300 K by under 2%. Twice the atoms moved Al₂O₃'s by 2%, and SiO₂'s by −1 ± 8%. VASP's force constants, with our own sum, agreed within 3% in two cells.", "cautions": ["Some of these results are doubtful; see the notes after them."], "at_300_k_w_per_m_k": 0.767, "its_standard_error_over_the_cells": 0.01, "by_cell_at_300_k_w_per_m_k": {"1": 0.766, "2": 0.763, "3": 0.803, "4": 0.718, "5": 0.759, "6": 0.792}, "thermal_diffusivity_at_300_k_mm2_per_s": 0.297, "by_temperature_w_per_m_k": {"100 K": 0.453, "150 K": 0.583, "200 K": 0.669, "250 K": 0.727, "300 K": 0.767, "400 K": 0.814, "500 K": 0.839, "600 K": 0.853}, "notes_on_the_results": {"cautions": ["In cells 1, 3 and 4, the Bragg reflections are near or over our limit for a glass, so there may be some crystalline order.", "In cell 2, some interpolated modes away from Γ are imaginary, and are left out."]}}, "minimum_thermal_conductivity": {"method": "Cahill and Pohl's formula, for comparison, with the speeds of sound from Voigt's averages of VASP's r²SCAN+rVV10 elastic constants. For those a learned potential proposed how the ions follow a strain.", "known_error": "For about 75 oxides and nitrides, the value at 300 K was a median 1.0 times the measured one, and 0.7 to 1.6 for eight in ten. Such cells' Young's moduli average about a fifth under the measured ones, so the speeds are probably a tenth low.", "longitudinal_and_transverse_speeds_km_per_s": [5.01, 2.49], "at_300_k_w_per_m_k": 0.91, "at_high_temperature_w_per_m_k": 1.0}, "thermodynamics": {"method": "Our harmonic sums over the same r²SCAN+rVV10 modes of our DFT code, at constant volume.", "known_error": "They weren't checked against measurements. They leave out anharmonicity, expansion, the glass transition and the configurational entropy.", "heat_capacity_j_per_g_k": {"100 K": 0.193, "150 K": 0.275, "200 K": 0.337, "250 K": 0.381, "300 K": 0.412, "400 K": 0.451, "500 K": 0.472, "600 K": 0.484}, "vibrational_entropy_at_300_k_j_per_k_and_mole_of_atoms": 22.9, "zero_point_energy_mev_per_atom": 59.4}, "vibrations": {"method": "Our sums over the same harmonic r²SCAN+rVV10 modes and Allen–Feldman diffusivities of our DFT code, with the cells pooled. A participation ratio is 1 where all atoms share a mode's energy equally.", "known_error": "They weren't checked against measurements. In four cells of various glasses, VASP's wavenumbers agreed within about 5 cm⁻¹ (root mean square). So small a cell describes the lowest band poorly, and overstates a localised mode's participation ratio.", "columns": ["per cent of the modes", "their mean diffusivity in mm²/s", "per cent of the conductivity at 300 K", "their mean participation ratio at Γ", "per cent of the infrared intensity at Γ, by the Born charges of cells 1, 2, 3, 4 and 6"], "by_wavenumber_per_cm": {"0 to 50": [2.0, 0.818, 7.0, 0.2, 0.3], "50 to 100": [10.7, 0.436, 19.4, 0.3, 1.3], "100 to 150": [13.3, 0.381, 20.7, 0.34, 2.4], "150 to 200": [9.9, 0.363, 14.2, 0.37, 3.3], "200 to 250": [8.7, 0.262, 8.7, 0.37, 5.1], "250 to 300": [6.9, 0.166, 4.2, 0.32, 7.9], "300 to 350": [6.3, 0.196, 4.3, 0.26, 15.4], "350 to 400": [6.6, 0.213, 4.5, 0.23, 16.7], "400 to 450": [6.3, 0.23, 4.4, 0.24, 13.9], "450 to 500": [6.8, 0.226, 4.3, 0.25, 12.3], "500 to 550": [6.4, 0.216, 3.5, 0.24, 8.7], "550 to 600": [6.1, 0.19, 2.7, 0.19, 5.4], "600 to 650": [5.6, 0.129, 1.5, 0.16, 3.9], "650 to 700": [3.3, 0.074, 0.5, 0.09, 2.5], "700 to 750": [1.1, 0.018, 0.0, 0.03, 0.7], "750 to 800": [0.1, 0.011, 0.0, 0.01, 0.2]}}, "dielectric_response": {"method": "Perturbation theory in r²SCAN+rVV10 by our DFT code, on a shifted 2×2×2 mesh, with the ions' part from the harmonic modes at Γ. One soft mode can dominate that part in a cell, so these are medians over cells 1, 2, 3, 4 and 6.", "known_error": "These weren't themselves checked against measurements. In 356 oxide cells both constants were a median 2% above those of a method in VASP, whose static constant erred by about 25% against measured oxides. That one was 1.6 to 1.8 times too high for five of nine films with much La or Zr, and only 0.4 to 0.6 of the four highest measured constants, those of Nb₂O₅, SrTa₂O₆, LaLuO₃ and a bismuth borate.", "electronic_dielectric_constant": 4.4, "static_dielectric_constant": 14.0, "mean_born_charges_e": {"In": 3.19, "O": -2.09, "Sn": 3.87, "Zn": 2.14}}, "run_times": ["r²SCAN+rVV10 relaxation, perturbation theory with a field and Allen–Feldman sums in our DFT code, 5 runs (97 to 101 atoms): 666 to 758 s each on 16 vCPUs (AMD EPYC).", "r²SCAN+rVV10 relaxation, perturbation theory and Allen–Feldman sums in our DFT code (101 atoms): 459 s on 16 vCPUs (AMD EPYC)."]}